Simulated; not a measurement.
{"formula": "CaAl2SiO6", "space_group": "P1", "property": "refractive index and optical absorption", "method": {"name": "r²SCAN by independent particles, moved to HSE06's gap, without excitons, local fields, phonons or spin–orbit coupling", "program": "dft", "known_error": "In our tests on 54 crystals with direct gaps over 1.2 eV, it missed the refractive index measured below the gap by 3% on average, while Abbe numbers were about a quarter too high, and absorption near the edge was often only half the measured."}, "notes": ["The onsets share the error of HSE06's gap. In our tests on 19 crystals other than halides to which it gave over 6 eV, HSE06 missed the measured gap, mostly an edge of absorption, by 0.65 eV on average, and was usually too narrow.", "The remaining notes are on the crystal's structure and ground state.", "The gap in r²SCAN is typically 20 to 30% too narrow, by our tests."], "structure": {"cell": {"a": 5.28, "b": 8.648, "c": 9.615, "alpha": 90.12, "beta": 106.12, "gamma": 90.59}, "sites": [["Ca", "1a", 0, 0, 0], ["Ca", "1a", -0.0019, 0.4961, 0.502], ["Ca", "1a", 0.5036, 0.8744, 0.498], ["Ca", "1a", 0.5082, 0.3776, 0], ["Al", "1a", 0.0011, 0.5956, -0.0012], ["Al", "1a", 0.0095, 0.0969, 0.498], ["Al", "1a", 0.041, 0.283, 0.2143], ["Al", "1a", 0.4616, 0.5856, 0.2845], ["Al", "1a", 0.4666, 0.0895, 0.7876], ["Al", "1a", 0.4903, 0.2794, 0.5042], ["Al", "1a", 0.5071, 0.7755, 0.0013], ["Al", "1a", 0.5371, 0.5922, 0.715], ["Si", "1a", 0.0355, 0.7859, 0.7089], ["Si", "1a", 0.5391, 0.0876, 0.21], ["Si", "1a", 0.9672, 0.2841, 0.7891], ["Si", "1a", 0.971, 0.7808, 0.2922], ["O", "1a", 0.0557, 0.4548, 0.8552], ["O", "1a", 0.0646, 0.9478, 0.3648], ["O", "1a", 0.1214, 0.7735, 0.8871], ["O", "1a", 0.1233, 0.2648, 0.4017], ["O", "1a", 0.2243, 0.1756, 0.854], ["O", "1a", 0.2254, 0.6701, 0.3566], ["O", "1a", 0.2647, 0.7154, 0.6457], ["O", "1a", 0.2838, 0.1984, 0.1478], ["O", "1a", 0.3669, 0.6097, 0.0953], ["O", "1a", 0.3772, 0.1011, 0.5985], ["O", "1a", 0.4286, 0.4182, 0.6336], ["O", "1a", 0.4418, 0.92, 0.1388], ["O", "1a", 0.5637, 0.4134, 0.3713], ["O", "1a", 0.5724, 0.9203, 0.8775], ["O", "1a", 0.6362, 0.0971, 0.3885], ["O", "1a", 0.6384, 0.6099, 0.9031], ["O", "1a", 0.7394, 0.7088, 0.3542], ["O", "1a", 0.7425, 0.2138, 0.8576], ["O", "1a", 0.7648, 0.1595, 0.1429], ["O", "1a", 0.7766, 0.6756, 0.6431], ["O", "1a", 0.871, 0.265, 0.6114], ["O", "1a", 0.8844, 0.7734, 0.1146], ["O", "1a", 0.9425, 0.4549, 0.1281], ["O", "1a", 0.9484, 0.9533, 0.6366]], "relaxed_in": "r²SCAN", "starting_structure": "a calculated one from the Open Quantum Materials Database"}, "values": {"refractive_index_at_long_wavelengths": 1.69, "electronic_permittivity": 2.85, "refractive_index_at_589_nm": 1.7, "refractive_index_at_589_nm_by_polarisation": {"at 23° from c": 1.69, "at 3° from b": 1.7, "at 39° from a": 1.72}, "birefringence_at_long_wavelengths": 0.027, "birefringence_at_589_nm": 0.028, "abbe_number": 73, "onset_of_direct_absorption_at_1_per_μm_eV": 6.94, "onset_above_band_gap_eV": 0.32, "onset_of_direct_absorption_at_10_per_μm_eV": 7.91, "direct_absorption_at_589_nm_per_μm": 0, "efficiency_of_an_ideal_solar_cell_0.5_μm_thick_by_direct_absorption_percent": 0.0}, "measured": ["Measured on CaAl2SiO6 (clinopyroxene, C2/c): refractive index 1.71 (at 589 nm, least principal value)."], "ground_state": {"method": "r²SCAN", "program": "dft", "energy_above_hull_meV_per_atom": 21, "magnetic_order": "none"}, "notes_on_the_results": {"notes": ["Every transition is moved up by 1.03 eV, which makes the least direct gap 6.63 eV, as in HSE06. That is also its band gap, to within 0.02 eV.", "The transition across r²SCAN's least direct gap, at Γ, is weak: its Kane energy 2|p|²/m is 0.49 eV, as a mean over polarisations. The first transition at that point whose mean Kane energy is 1 eV or more lies 0.33 eV higher.", "Direct absorption that is under 1 per μm, but can still matter in a thick piece, begins at the least direct gap of 6.63 eV.", "Some polarisation reaches 1 per μm at 6.72 eV, and at 7.28 eV all of them do, a spread of 0.57 eV. The first polarisation lies at 16° from c and the last at 22° from b, 78° apart.", "Up to 14 eV, the mean ε₂, smoothed by 0.1 eV, has a peak of 3.7 at 10.9 eV."]}, "run_times": {"this_property": ["HSE06 single point with band energies (40 atoms, 16 k-points, bands at 4 k-points): 50 s on 16 vCPUs (AMD EPYC).", "r²SCAN single point with independent-particle optics (40 atoms, 48 k-points, 239 bands, k·p interpolation between the k-points): 90 s on 16 vCPUs (AMD EPYC).", "r²SCAN single point with independent-particle optics (40 atoms, 48 k-points, 1 k-point for the optics, 92 empty bands): 36 s on 16 vCPUs (AMD EPYC).", "Together these used 47 vCPU-minutes."]}}